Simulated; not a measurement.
{"formula": "VNi2P3", "space_group": "Pmc2_1", "property": "relaxed structure and formation energy", "method": {"name": "r²SCAN", "program": "dft", "known_error": "On compounds other than oxides and halides in our tests, it missed measured formation enthalpies by 0.06 eV per atom and volumes by 1.6% on average. Its competing phases and elements may have used one too. Put on one zero, their energies agreed within 0.13 meV per atom in nine of ten, but about one magnetic run in fifty ended in another state."}, "notes": ["A learned potential took the relaxation's first steps, and DFT finished it. No distortion of lower symmetry was looked for, except any that an order of spins or orbitals brings, so the crystal may be unstable against one.", "The hull is built from a list of measured and predicted phases of these elements, in the same method. Most of those were relaxed by a learned potential and then loosely by DFT, which in a few left the potential's cell as it was.", "In our tests the cohesive energies of 22 transition metals missed by 0.4 eV per atom on average, and a compound carries its elements' errors in proportion.", "The states at the Fermi level are averaged over about 0.1 eV.", "A label such as Ni1 counts that element's sites, in the structure's order.", "The formation energy is relative to bcc V, ferromagnetic fcc Ni and black P (measured enthalpies usually start from red P or else from white P, which lies higher).", "Our list of phases has no other structure of this formula, so none was compared."], "structure": {"cell": {"a": 3.223, "b": 8.72, "c": 5.2}, "sites": [["V", "2a", 0, 0.1091, 0], ["Ni", "2a", 0, 0.2234, 0.4998], ["Ni", "2b", 0.5, 0.4755, 0.5137], ["P", "2a", 0, 0.3798, 0.8316], ["P", "2b", 0.5, 0.0717, 0.6639], ["P", "2b", 0.5, 0.2837, 0.2036]], "relaxed_in": "r²SCAN", "before_relaxation": {"source": "a calculated one from the Alexandria database", "space_group": "Pmc2_1", "cell": {"a": 3.239, "b": 8.747, "c": 5.239}, "sites": [["V", "2a", 0, 0.1078, 0], ["Ni", "2a", 0, 0.2236, 0.498], ["Ni", "2b", 0.5, 0.4726, 0.5156], ["P", "2a", 0, 0.3793, 0.8343], ["P", "2b", 0.5, 0.0718, 0.6648], ["P", "2b", 0.5, 0.2835, 0.1994]]}}, "values": {"formation_energy_eV_per_atom": -0.595, "energy_above_hull_meV_per_atom": 44, "cohesive_energy_eV_per_atom": 4.62, "band_gap_eV": 0.0, "states_at_fermi_level_per_eV_per_atom": 0.44, "unenhanced_sommerfeld_coefficient_mJ_per_K2_per_mol_of_atoms": 1.04, "density_g_per_cm3": 5.94, "volume_Å3_per_atom": 12.18, "magnetic_order": "none", "dimensions_of_bonding": 3, "is_polar": true, "nearest_neighbours_Å": {"Ni–P": 2.2, "V–P": 2.4}, "neighbours": {"V": "7 P at 2.40 to 2.52 Å, 3 Ni (1 at 2.78, 1 at 2.79 and 1 at 2.90 Å) and 4 V at 3.22 Å", "Ni1": "5 P (1 at 2.20, 2 at 2.25 and 2 at 2.29 Å), 2 Ni at 2.73 Å and 3 V (1 at 2.78, 1 at 2.79 and 1 at 2.90 Å) [NiP₅ square pyramid]", "Ni2": "6 P (2 at 2.26, 2 at 2.32 and 2 at 2.45 Å) and 4 Ni (2 at 2.64 and 2 at 2.73 Å) [NiP₆ octahedron, angles 71 to 103°]", "P1": "5 Ni (1 at 2.20, 2 at 2.26 and 2 at 2.45 Å), 1 V at 2.52 Å and 2 P at 2.65 Å", "P2": "2 Ni at 2.25 Å and 4 V (2 at 2.40 and 2 at 2.41 Å)", "P3": "4 Ni (2 at 2.29 and 2 at 2.32 Å), 2 V at 2.46 Å and 2 P at 2.65 Å"}, "lowest_mixture_of_other_formulas": [{"formula": "V2Ni3P3", "space_group": "Amm2", "share_of_atoms": 0.533, "formation_energy_eV_per_atom": -0.756, "structure_is_from": "our own calculations"}, {"formula": "NiP2", "space_group": "Pnnm", "share_of_atoms": 0.4, "formation_energy_eV_per_atom": -0.436, "structure_is_by_analogy": true}, {"formula": "VP", "space_group": "P6_3/mmc", "share_of_atoms": 0.067, "formation_energy_eV_per_atom": -0.918, "structure_is_from": "the Materials Project"}], "energy_above_that_mixture_meV_per_atom": 44}, "notes_on_the_results": {"notes": ["Through its 7 P, V shares faces with 2 V and 1 Ni, edges with 2 V and 4 Ni, and corners with 4 V and 10 Ni. Through its 5 P, Ni1 shares a face with 1 V, edges with 2 V and 4 Ni, and corners with 6 V and 4 Ni (Ni–P–Ni 120 to 133°). Through its 6 P, Ni2 shares faces with 2 Ni, edges with 2 V and 4 Ni, and corners with 4 V and 8 Ni (Ni–P–Ni 120 to 133°).", "The NiP₂ in the mixture lies 20 meV per atom below a measured form, which is in space group C2/c (COD 1526196).", "The relaxed crystal is itself among the listed phases, one from Alexandria.", "No lower state came from starting with parallel or opposed spins."]}, "run_times": {"relaxation_and_ground_state": ["The learned potential PET-OMat, first guess at the structure, which DFT may not use (12 atoms): 12 s on 4 vCPUs (Intel Xeon).", "r²SCAN single point, 9 runs (12 atoms): from 15 s (210 k-points, light settings) to 39 s (616 k-points) on 4 vCPUs (AMD EPYC), summing to 3.6 min.", "r²SCAN single point, 5 runs (spin-polarised, light settings): from 13 s (12 atoms, 210 k-points) to 33 s (24 atoms, 126 k-points) on 16 vCPUs (AMD EPYC), summing to 2.2 min.", "r²SCAN relaxation, 2 runs (12 atoms): 16 s (240 k-points, 6 steps) and 26 s (616 k-points, 5 steps) on 16 vCPUs (AMD EPYC).", "r²SCAN single point with band energies (12 atoms, 288 k-points, bands at 258 k-points): 15 s on 16 vCPUs (AMD EPYC).", "Together these used 65 vCPU-minutes."]}}